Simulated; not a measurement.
{"formula": "La3CoIn", "space_group": "Pm-3m", "property": "plasma frequency and Fermi velocity", "method": {"name": "r²SCAN", "program": "The DFT code and BoltzTraP2 26.3.1", "known_error": "In our tests on 28 metals, its plasma frequencies missed the measured ones by 13% in the median and were mostly too high, most of all in the magnets Fe and FeSn, at 1.7 and 2.6 times the measured."}, "notes": ["BoltzTraP2 interpolated the bands from 146 irreducible k-points. The sums over the Fermi surface are at 300 K, without spin–orbit coupling. The plasma frequency is Drude's, unscreened. All electrons are taken to have one mean free path λ, which isn't calculated. Correlations that make electrons heavier are left out.", "The remaining notes are on the crystal's structure and ground state.", "r²SCAN puts the magnetic metals Cr, Fe and Co too low in energy beside many of their compounds, so one that has been made can seem unstable, most of all where that element is among its competing phases."], "caution": "The crystal's structure or ground state is in some doubt; see the notes after the results.", "structure": {"cell": {"a": 5.302}, "sites": [["La", "3c", 0, 0.5, 0.5], ["Co", "1b", 0.5, 0.5, 0.5], ["In", "1a", 0, 0, 0]], "relaxed_in": "r²SCAN", "starting_structure": "a calculated one from the Open Quantum Materials Database"}, "values": {"plasma_frequency_eV": 4.19, "rms_fermi_velocity_1e5_m_per_s": 4.82, "resistivity_times_mean_free_path_1e-16_ohm_m2": 14.7}, "ground_state": {"method": "r²SCAN", "program": "dft", "energy_above_hull_meV_per_atom": 38, "magnetic_order": "none"}, "notes_on_the_results": {"notes": ["On their own k-mesh, these sums have 0.86 states per eV and atom at the Fermi level.", "The remaining notes are on the crystal's structure and ground state.", "Another structure of this formula, one built by analogy with a form of La₃CoTl, in space group P6_3/mmc, lies 37 meV per atom below the crystal."]}, "run_times": {"this_property": ["r²SCAN single point with band energies, 3 runs (5 atoms, 500 k-points): from 11 s (bands at 28 k-points) to 19 s (bands at 60 k-points) on 4 vCPUs (Intel Xeon), summing to 46 s.", "r²SCAN single point with band energies, 2 runs (5 atoms, 500 k-points, bands at 320 k-points): 6 s each on 16 vCPUs (AMD EPYC).", "BoltzTraP2, band interpolation and Boltzmann transport, 3 runs (5 atoms, 6 bands): from 5 s (60 irreducible k-points) to 6 s (28 irreducible k-points) on 4 vCPUs (AMD EPYC), summing to 16 s.", "Together these used 7.3 vCPU-minutes."]}}